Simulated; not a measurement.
{"formula": "AgBr4Cl", "space_group": "P-1", "property": "Bader charges", "method": {"name": "r²SCAN+rVV10, with Bader's analysis of the density", "program": "our DFT code", "known_error": "In our tests on over 100 crystals, our DFT code's and VASP's mean charges of an element differed by 0.01 e in the median, and by about 0.3 e at most, in perchlorates, where our DFT code's match a calculation with all the electrons."}, "notes": ["Sites are numbered by element in the order of the structure's list, and are given only where an element's atoms differ by 0.05 e or more.", "A Bader charge is not an oxidation state: in a salt it's usually smaller, and in an alloy it also counts how the atoms share the space.", "Our own script averages the atoms' charges, and gives any maximum of the density on a bond between two like atoms of a non-metal or metalloid to those atoms.", "The remaining notes are on the crystal's structure and ground state.", "r²SCAN+rVV10 puts Cu's and Ag's filled d levels too high, so such a compound's gap is typically 1 to 2 eV too narrow, and can close."], "caution": "The crystal's structure or ground state is in some doubt; see the notes after the results.", "values": {"mean_charges_e": {"Ag": 0.55, "Br": -0.08, "Cl": -0.25}, "charges_of_unlike_sites_e": {"Br1": -0.1, "Br2": 0.04, "Br3": -0.34, "Br4": 0.1}, "mean_basin_volumes_Å3": {"Ag": 20.3, "Br": 31.7, "Cl": 27.0}}, "structure": {"cell": {"a": 5.557, "b": 8.069, "c": 8.274, "alpha": 103.3, "beta": 93.48, "gamma": 102.48}, "sites": [["Ag", "2i", 0.2027, 0.3242, 0.0592], ["Br", "2i", 0.1575, 0.051, 0.7768], ["Br", "2i", 0.2441, 0.1413, 0.3077], ["Br", "2i", 0.297, 0.6769, 0.9957], ["Br", "2i", 0.2901, 0.6544, 0.3134], ["Cl", "2i", 0.2974, 0.6329, 0.5884]], "relaxed_in": "r²SCAN+rVV10", "starting_structure": "a calculated one from the Alexandria database"}, "ground_state": {"method": "r²SCAN+rVV10", "program": "our DFT code", "energy_above_hull_meV_per_atom": 70, "magnetic_order": "none"}, "notes_on_the_results": {"notes": ["The remaining notes are on the crystal's structure and ground state.", "The crystal's relaxation moved far from the starting structure.", "The crystal's strongest bonds, judged by their lengths, formed layers before its relaxation, and now form a three-dimensional network."]}, "run_times": {"this_property": ["Our DFT code, r²SCAN+rVV10 single point with Bader charges (12 atoms, 112 k-points): 25 s on 16 vCPUs (Intel Xeon)."]}}